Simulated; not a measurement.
{"material": "amorphous SiO₂/largely crystalline HfO₂ with an oxide layer of 50% C and 50% Gd", "family": "dipole layers between amorphous silica and largely crystalline hafnia", "design": {"dopant": "Gd", "codopant": "C", "share": 50}, "added_cations_1e14_per_cm2": {"C": 3.63, "Gd": 3.63}, "method": "Learned potentials made this structure. NEP89 quenched the two films, and PET-MAD relaxed them, and then, with every mass set to 25 u, melted the middle of the stack at 5000 K, held it at 3200 K for 4.5 ps, cooled it to 1400 K in 9 ps and then to 100 K, and relaxed it. r²SCAN in VASP at 420 eV (PAW, Γ point, dipole correction) then relaxed it for up to 12 steps, towards 0.12 eV/Å. Atoms tagged 0 stayed where the potentials put them, and those tagged 2 moved as one body. A threshold shift is the vacuum step of a blank, which is the same stack with a layer of HfO₂, less this stack's. The learned potential is poor for open 4f shells, so it melted Y in place of Gd, and only the DFT relaxation tells the two apart. There Gd is trivalent, with its 4f electrons held in the core, so their levels are left out of the gap. In trials with C alone, no chain of bonds joined the silica to the hafnia in 12 of 16 cells. The shift of such a cell is that of two separate faces with the oxide between them, and not of a bonded gate stack. About half of the carbon was free CO₂. Our DFT code has no PAW file of Eu, Gd or Yb with 4f in the core, so VASP calculated these cells. The undoped ones are our DFT code's.", "check_against_measurements": "This method missed its check: for six elements, differences between mean shifts were 0.32 V off, where 0.25 was allowed and predicting no change gives 0.44. That supports a large change's direction, and not its size. The other quantities are unchecked. No measured shift was compared for C. Measured with Gd alone, in other stacks: about −0.35 V from a cap of unknown dose, though +0.11 V without the gate's silicon overlayer (Caraveo-Frescas et al., Applied Physics Letters, 2012).", "limits": "There is no silicon channel, gate metal or fixed charge, and the layer was put at the interface by hand. The potentials have no explicit long-range electrostatics. PET-MAD's energies favour large dipoles more than r²SCAN's do, so it probably exaggerates differences between layers. The slab's free faces can set its gap. The melt's height is fixed by an assumed volume for each oxide, which the added thickness mostly repeats.", "note": "This is one small glass. Its step scatters from glass to glass by 0.6 to 1.2 V, depending on the layer, so only the mean of many is a prediction. A state's shares are of its weight inside VASP's PAW spheres, and another division would give other shares.", "zero_of_the_shifts": "The blank only adds HfO₂ to HfO₂, which should shift nothing, yet its vacuum step lies 0.26 ± 0.05 V from that of the stack with no layer, for an unknown cause. So the zero of these shifts is unsure by about that much, and those from the blank were mostly more negative than the measured ones.", "threshold_shift_of_all_cells_V": {"mean": -0.53, "standard_error": 0.09, "cells": 125, "mean_from_the_stack_with_no_layer": -0.276}, "r2SCAN": {"vacuum_step_hafnia_less_silica_eV": -1.089, "slab_gap_eV": 3.991, "highest_filled_state_shares": {"O": 0.94, "Si": 0.0, "Hf": 0.06, "Gd": 0.0, "C": 0.0}, "lowest_empty_state_shares": {"O": 0.14, "Si": 0.0, "Hf": 0.81, "Gd": 0.04, "C": 0.01}, "threshold_shift_V": -0.855, "largest_force_left_eV_per_angstrom": 0.319, "dopants": {"C": {"effective_coordination_number": 2.97, "oxygen_bond_angstrom": 1.288, "share_of_its_oxygens_on_Si": 0.0, "share_of_its_oxygens_on_Hf": 0.67}, "Gd": {"effective_coordination_number": 5.18, "oxygen_bond_angstrom": 2.28, "share_of_its_oxygens_on_Si": 0.42, "share_of_its_oxygens_on_Hf": 0.47}}, "Si_O_Si_bridges": 44, "oxygens_on_one_Si": 8, "O_O_bonds": 0}, "structure_from_the_learned_potentials": {"cell_angstrom": [10.5, 10.5, 30.0], "elements": "O O O O O Si Si O Si Si Si Si O O O O O O Si O O O Si O Si Si O Si Si O O O O O O Si O O O O Si O O O O Si Si Si O O O Si Si Si O O O O O O O Si O O O Si O O Si Si O O Hf Hf O Hf Hf O Hf O O O O O Hf O O O O Hf O O Hf Hf Hf Hf Hf O Hf O O Hf Hf O O O O O O O O Hf O O Hf O Hf O O O O O Hf O O Hf O O O O O Hf O O O O Hf O Hf O O O Hf O O O O O O O Gd O C C C O O O Gd O Gd Gd O O C O", "tags": "1110001010101101001111000100110001011100111010110101001111011100011100002121211222111211111221211111222121112222222222212111111221222111211212221111111111111111111111", "positions_angstrom": [[7.87, 0.519, 10.207], [1.365, 7.697, 9.952], [2.872, 6.99, 12.697], [3.056, 2.138, 5.364], [9.836, 2.84, 7.657], [6.588, 8.017, 8.614], [9.42, 6.641, 12.33], [6.633, 6.939, 7.41], [2.811, 8.226, 9.425], [5.746, 5.693, 6.922], [5.289, 4.04, 11.255], [9.728, 3.36, 6.103], [9.733, 9.177, 10.228], [5.064, 3.157, 12.59], [7.892, 8.933, 8.459], [4.792, 1.412, 14.356], [4.562, 0.267, 6.532], [6.863, 2.815, 7.597], [6.573, 6.68, 11.517], [1.514, 2.44, 12.247], [9.37, 1.866, 12.02], [6.524, 7.331, 10.046], [1.737, 2.535, 6.198], [1.404, 1.349, 7.274], [3.181, 6.99, 6.777], [0.681, 6.212, 10.09], [0.522, 5.616, 8.606], [4.098, 9.515, 7.398], [10.074, 9.335, 11.811], [7.115, 2.958, 14.333], [2.936, 9.624, 8.55], [5.341, 8.984, 8.287], [10.031, 4.957, 6.228], [0.722, 10.474, 11.894], [1.696, 6.51, 6.376], [0.487, 1.548, 11.453], [3.769, 8.426, 10.691], [3.974, 9.366, 13.199], [3.284, 7.019, 8.412], [5.412, 4.876, 8.283], [5.975, 2.174, 13.552], [0.464, 1.684, 9.821], [6.547, 5.056, 11.377], [1.871, 3.975, 6.967], [3.985, 4.983, 11.175], [6.883, 3.196, 6.002], [9.953, 5.778, 15.16], [2.775, 5.456, 12.145], [3.531, 8.483, 6.276], [2.769, 4.697, 13.578], [0.426, 2.668, 5.242], [3.989, 8.103, 12.259], [5.512, 3.273, 8.397], [0.095, 1.511, 8.23], [9.72, 6.174, 10.8], [7.89, 7.107, 12.32], [1.523, 5.319, 11.146], [9.598, 5.569, 13.536], [6.562, 4.777, 5.873], [6.746, 1.164, 12.506], [8.702, 9.924, 12.466], [8.737, 10.0, 9.264], [9.449, 0.382, 8.132], [4.343, 6.039, 6.197], [8.344, 2.953, 5.395], [8.102, 0.764, 11.79], [5.474, 3.016, 9.994], [5.388, 7.287, 12.402], [0.892, 5.282, 7.068], [4.426, 1.811, 6.155], [4.299, 2.592, 7.578], [5.72, 2.302, 5.307], [7.427, 1.782, 24.328], [2.763, 8.124, 17.842], [2.174, 0.639, 24.747], [0.78, 2.944, 16.774], [3.927, 1.789, 24.327], [5.768, 9.616, 21.05], [5.964, 0.43, 19.275], [2.172, 5.892, 24.755], [0.424, 3.042, 22.749], [9.174, 8.332, 24.696], [7.299, 4.51, 19.097], [8.423, 7.095, 19.229], [3.791, 2.898, 20.614], [5.679, 0.639, 24.75], [6.093, 7.977, 15.867], [3.196, 8.184, 15.936], [0.434, 6.488, 20.121], [7.254, 3.033, 20.623], [5.784, 7.039, 20.519], [0.422, 5.568, 22.94], [3.922, 7.042, 24.325], [1.996, 5.318, 19.346], [9.175, 9.7, 23.218], [9.34, 5.31, 19.45], [7.438, 8.318, 20.56], [0.92, 6.435, 15.163], [2.738, 5.853, 15.452], [9.08, 10.124, 17.13], [9.172, 5.89, 24.758], [0.424, 1.785, 24.328], [5.676, 9.704, 23.222], [3.302, 6.888, 19.643], [5.674, 5.895, 24.754], [0.334, 4.433, 18.422], [7.572, 1.549, 19.4], [2.312, 4.314, 21.058], [7.427, 0.317, 22.93], [5.674, 3.081, 24.702], [9.175, 3.077, 24.71], [2.174, 9.706, 23.219], [2.171, 8.334, 24.691], [0.424, 8.294, 22.738], [7.425, 7.04, 24.327], [0.424, 0.321, 22.932], [9.174, 4.45, 23.235], [7.434, 3.04, 22.749], [5.671, 8.335, 24.697], [5.483, 1.797, 20.767], [3.925, 8.294, 22.739], [8.924, 6.641, 16.023], [0.491, 8.698, 20.37], [3.91, 4.276, 19.062], [4.351, 1.637, 18.425], [4.102, 8.398, 20.66], [1.37, 1.88, 18.444], [7.429, 8.289, 22.74], [3.923, 5.567, 22.942], [5.599, 4.303, 21.057], [3.928, 0.32, 22.934], [5.674, 4.455, 23.232], [2.176, 3.08, 24.702], [0.982, 8.549, 18.442], [8.995, 4.211, 21.031], [9.165, 9.256, 21.042], [0.423, 7.042, 24.324], [4.891, 6.098, 15.563], [5.528, 5.463, 19.323], [9.173, 0.634, 24.748], [2.267, 9.185, 21.104], [7.426, 5.566, 22.941], [2.172, 4.453, 23.231], [3.926, 3.042, 22.745], [4.093, 9.315, 18.878], [8.622, 0.511, 15.151], [7.052, 9.269, 18.872], [5.895, 6.528, 17.51], [5.512, 0.368, 17.1], [9.993, 4.222, 15.693], [4.573, 9.747, 15.158], [0.893, 1.946, 15.064], [9.034, 0.621, 16.355], [5.601, 6.849, 16.276], [4.356, 0.967, 17.323], [2.339, 1.488, 20.399], [2.412, 3.91, 16.022], [0.551, 0.31, 19.793], [2.724, 2.53, 14.068], [10.383, 7.946, 12.563], [8.072, 8.179, 17.206], [9.208, 2.543, 14.396], [9.393, 1.821, 16.749], [3.382, 0.776, 16.555], [1.394, 1.202, 19.546], [2.491, 6.128, 17.462]]}, "structure_after_r2SCAN": {"cell_angstrom": [10.5, 10.5, 30.0], "elements": "O O O O O Si Si O Si Si Si Si O O O O O O Si O O O Si O Si Si O Si Si O O O O O O Si O O O O Si O O O O Si Si Si O O O Si Si Si O O O O O O O Si O O O Si O O Si Si O O Hf Hf O Hf Hf O Hf O O O O O Hf O O O O Hf O O Hf Hf Hf Hf Hf O Hf O O Hf Hf O O O O O O O O Hf O O Hf O Hf O O O O O Hf O O Hf O O O O O Hf O O O O Hf O Hf O O O Hf O O O O O O O Gd O C C C O O O Gd O Gd Gd O O C O", "tags": "1110001010101101001111000100110001011100111010110101001111011100011100002121211222111211111221211111222121112222222222212111111221222111211212221111111111111111111111", "positions_angstrom": [[7.887, 0.523, 10.206], [1.368, 7.705, 9.955], [2.9, 6.995, 12.668], [3.056, 2.138, 5.364], [9.836, 2.84, 7.657], [6.588, 8.017, 8.614], [9.442, 6.655, 12.327], [6.633, 6.939, 7.41], [2.81, 8.229, 9.42], [5.746, 5.693, 6.922], [5.312, 4.064, 11.245], [9.728, 3.36, 6.103], [9.735, 9.176, 10.227], [5.114, 3.197, 12.596], [7.892, 8.933, 8.459], [4.94, 1.436, 14.357], [4.562, 0.267, 6.532], [6.863, 2.815, 7.597], [6.588, 6.714, 11.534], [1.592, 2.437, 12.213], [9.454, 1.886, 11.971], [6.545, 7.358, 10.061], [1.737, 2.535, 6.198], [1.404, 1.349, 7.274], [3.181, 6.99, 6.777], [0.681, 6.221, 10.082], [0.522, 5.616, 8.606], [4.098, 9.515, 7.398], [10.111, 9.347, 11.802], [7.193, 3.086, 14.322], [2.936, 9.624, 8.55], [5.341, 8.984, 8.287], [10.031, 4.957, 6.228], [0.776, 10.469, 11.843], [1.696, 6.51, 6.376], [0.562, 1.552, 11.423], [3.782, 8.43, 10.668], [3.936, 9.422, 13.147], [3.284, 7.019, 8.412], [5.412, 4.876, 8.283], [6.075, 2.26, 13.558], [0.51, 1.687, 9.798], [6.559, 5.091, 11.381], [1.871, 3.975, 6.967], [3.998, 4.99, 11.138], [6.883, 3.196, 6.002], [10.099, 5.775, 15.108], [2.792, 5.46, 12.115], [3.531, 8.483, 6.276], [2.815, 4.693, 13.538], [0.426, 2.668, 5.242], [3.991, 8.134, 12.238], [5.512, 3.273, 8.397], [0.095, 1.511, 8.23], [9.721, 6.201, 10.791], [7.908, 7.116, 12.352], [1.525, 5.327, 11.133], [9.666, 5.563, 13.505], [6.562, 4.777, 5.873], [6.859, 1.265, 12.51], [8.757, 9.968, 12.472], [8.739, 9.996, 9.259], [9.449, 0.382, 8.132], [4.343, 6.039, 6.197], [8.344, 2.953, 5.395], [8.174, 0.804, 11.771], [5.491, 3.024, 9.998], [5.409, 7.352, 12.41], [0.892, 5.282, 7.068], [4.426, 1.811, 6.155], [4.299, 2.592, 7.578], [5.72, 2.302, 5.307], [7.618, 1.761, 24.191], [2.906, 8.122, 17.754], [2.365, 0.618, 24.61], [0.92, 2.957, 16.738], [4.117, 1.768, 24.191], [5.938, 9.612, 20.932], [6.137, 0.449, 19.195], [2.362, 5.871, 24.618], [0.614, 3.021, 22.612], [9.365, 8.311, 24.56], [7.48, 4.522, 18.99], [8.587, 7.111, 19.123], [3.99, 2.901, 20.485], [5.87, 0.617, 24.614], [6.249, 7.959, 15.766], [3.349, 8.153, 15.851], [0.601, 6.481, 20.013], [7.447, 3.051, 20.498], [5.96, 7.048, 20.375], [0.612, 5.546, 22.804], [4.113, 7.021, 24.188], [2.167, 5.323, 19.256], [9.366, 9.679, 23.082], [9.514, 5.333, 19.326], [7.612, 8.322, 20.442], [1.061, 6.434, 15.063], [2.868, 5.856, 15.388], [9.338, 10.18, 17.1], [9.363, 5.869, 24.621], [0.614, 1.764, 24.191], [5.866, 9.682, 23.085], [3.463, 6.889, 19.526], [5.865, 5.873, 24.618], [0.506, 4.446, 18.33], [7.727, 1.58, 19.255], [2.509, 4.291, 20.939], [7.617, 0.296, 22.793], [5.864, 3.06, 24.565], [9.366, 3.056, 24.574], [2.364, 9.685, 23.082], [2.362, 8.312, 24.554], [0.614, 8.272, 22.601], [7.616, 7.018, 24.19], [0.614, 0.299, 22.796], [9.364, 4.428, 23.099], [7.624, 3.019, 22.612], [5.861, 8.314, 24.56], [5.677, 1.811, 20.667], [4.116, 8.273, 22.602], [9.087, 6.623, 15.998], [0.663, 8.699, 20.279], [4.094, 4.288, 18.953], [4.481, 1.64, 18.379], [4.281, 8.388, 20.536], [1.529, 1.913, 18.398], [7.62, 8.268, 22.604], [4.114, 5.546, 22.805], [5.789, 4.299, 20.933], [4.118, 0.299, 22.798], [5.865, 4.434, 23.096], [2.367, 3.059, 24.566], [1.136, 8.536, 18.357], [9.177, 4.24, 20.906], [9.337, 9.243, 20.931], [0.613, 7.02, 24.188], [5.019, 6.086, 15.445], [5.71, 5.459, 19.214], [9.364, 0.612, 24.612], [2.449, 9.16, 20.982], [7.617, 5.545, 22.804], [2.362, 4.432, 23.094], [4.117, 3.021, 22.609], [4.254, 9.295, 18.759], [8.637, 0.573, 15.184], [7.231, 9.308, 18.782], [6.03, 6.495, 17.4], [5.678, 0.407, 17.039], [10.152, 4.228, 15.639], [4.746, 9.726, 15.078], [1.003, 1.93, 15.053], [9.164, 0.686, 16.356], [5.743, 6.826, 16.168], [4.502, 0.97, 17.27], [2.525, 1.471, 20.333], [2.536, 3.91, 15.97], [0.733, 0.294, 19.712], [2.844, 2.505, 14.045], [10.403, 7.961, 12.564], [8.239, 8.248, 17.094], [9.297, 2.591, 14.355], [9.517, 1.9, 16.722], [3.526, 0.745, 16.502], [1.572, 1.201, 19.484], [2.617, 6.133, 17.373]]}, "run_times": ["melt and quench of 2 cells with the learned potential PET-MAD, 64 runs (166 atoms): 3,452 to 7,091 s each on 4 vCPUs (AMD EPYC).", "r²SCAN relaxation in VASP, 126 runs (166 atoms): 1,033 to 8,499 s each on 16 vCPUs (AMD EPYC, Intel Xeon).", "HSE06 single point in VASP, 4 runs (166 atoms): 1,476 to 3,916 s each on 16 vCPUs (AMD EPYC)."]}